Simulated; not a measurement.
{"formula": "C8H14B2F8N2", "space_group": "P2_1/c", "property": "electric field gradients and quadrupole couplings", "method": {"name": "r²SCAN+rVV10", "program": "dft", "known_error": "In our tests on 74 crystals, 83 quadrupole couplings of various elements lay typically 10% from the measured ones, and within 25% four times in five, though small ones can be far off."}, "notes": ["The gradients are for atoms at rest. Vzz is the tensor's principal value of largest size. A coupling is the size of eQVzz/h, for the isotope's tabulated quadrupole moment Q (Stone, IAEA, INDC(NDS)-0833, 2021). A site's number counts its element's sites in the structure's order.", "Our tests had no ²H, and no ¹⁴N in a molecule. Where water or a CH₃, NH₃ or NH₄ group turns, a measured coupling is an average, and can be far smaller.", "The remaining notes are on the crystal's structure and ground state.", "In a crystal of molecules, the gap in r²SCAN+rVV10 was typically 35 to 45% narrower than by G₀W₀ in our tests."], "caution": "Some of these results are doubtful; see the notes after them.", "values": {"sites": {"C1": {"Vzz_1e21_V_per_m2": -3.65, "asymmetry": 0.72}, "C2": {"Vzz_1e21_V_per_m2": -3.61, "asymmetry": 0.72}, "C3": {"Vzz_1e21_V_per_m2": 1.54, "asymmetry": 0.12}, "C4": {"Vzz_1e21_V_per_m2": 4.85, "asymmetry": 0.19}, "H1": {"Vzz_1e21_V_per_m2": 2.73, "asymmetry": 0.08, "isotope": "2H", "quadrupole_coupling_size_MHz": 0.189, "highest_NQR_line_MHz": 0.145}, "H2": {"Vzz_1e21_V_per_m2": 2.63, "asymmetry": 0.08, "isotope": "2H", "quadrupole_coupling_size_MHz": 0.181, "highest_NQR_line_MHz": 0.14}, "H3": {"Vzz_1e21_V_per_m2": 2.85, "asymmetry": 0.04, "isotope": "2H", "quadrupole_coupling_size_MHz": 0.197, "highest_NQR_line_MHz": 0.15}, "H4": {"Vzz_1e21_V_per_m2": 2.77, "asymmetry": 0.05, "isotope": "2H", "quadrupole_coupling_size_MHz": 0.191, "highest_NQR_line_MHz": 0.146}, "H5": {"Vzz_1e21_V_per_m2": 2.7, "asymmetry": 0.1, "isotope": "2H", "quadrupole_coupling_size_MHz": 0.187, "highest_NQR_line_MHz": 0.145}, "H6": {"Vzz_1e21_V_per_m2": 2.66, "asymmetry": 0.08, "isotope": "2H", "quadrupole_coupling_size_MHz": 0.184, "highest_NQR_line_MHz": 0.141}, "H7": {"Vzz_1e21_V_per_m2": 2.81, "asymmetry": 0.02, "isotope": "2H", "quadrupole_coupling_size_MHz": 0.194, "highest_NQR_line_MHz": 0.147}, "B": {"Vzz_1e21_V_per_m2": 0.092, "asymmetry": 0.97, "isotope": "11B", "quadrupole_coupling_size_MHz": 0.09, "highest_NQR_line_MHz": 0.052}, "N": {"Vzz_1e21_V_per_m2": -0.8, "asymmetry": 0.18, "isotope": "14N", "quadrupole_coupling_size_MHz": 0.395, "highest_NQR_line_MHz": 0.314}, "F1": {"Vzz_1e21_V_per_m2": 14.0, "asymmetry": 0.09}, "F2": {"Vzz_1e21_V_per_m2": 14.2, "asymmetry": 0.08}, "F3": {"Vzz_1e21_V_per_m2": 13.7, "asymmetry": 0.05}, "F4": {"Vzz_1e21_V_per_m2": 14.2, "asymmetry": 0.03}}}, "structure": {"cell": {"a": 9.204, "b": 5.946, "c": 13.474, "beta": 121.24}, "sites": [["C", "4e", 0.0572, 0.1326, 0.0948], ["C", "4e", 0.0966, 0.5233, 0.4523], ["C", "4e", 0.3044, 0.0996, 0.5078], ["C", "4e", 0.3161, 0.2253, 0.0937], ["H", "4e", 0.1052, 0.2383, 0.1706], ["H", "4e", 0.1751, 0.5368, 0.4146], ["H", "4e", 0.1989, -0.0142, 0.4842], ["H", "4e", 0.2878, 0.1761, 0.429], ["H", "4e", 0.3442, 0.2006, 0.6755], ["H", "4e", 0.4108, 0.0967, 0.111], ["H", "4e", 0.4229, 0.0049, 0.5501], ["B", "4e", 0.2127, 0.6998, 0.2458], ["N", "4e", 0.151, 0.3934, 0.5461], ["F", "4e", 0.129, 0.6242, 0.1302], ["F", "4e", 0.0934, 0.7092, 0.7693], ["F", "4e", 0.2952, 0.5159, 0.3202], ["F", "4e", 0.3316, 0.636, 0.7619]], "relaxed_in": "r²SCAN+rVV10", "starting_structure": "a measured one from the Crystallography Open Database"}, "ground_state": {"method": "r²SCAN+rVV10", "program": "dft", "energy_above_hull_meV_per_atom": 162, "magnetic_order": "none"}, "notes_on_the_results": {"notes": ["By Löwdin's projections, B's p orbital along the axis of Vzz holds 0.51 electrons, and the two across it 0.51 each on average. These counts move charge from anions to cations, so they compare only between sites with like neighbours, and to about 0.03 electron. In our tests an imbalance of under 0.2 electron followed the gradient poorly.", "Where the asymmetry is near 1, Vzz's sign and axis say little.", "The remaining notes are on the crystal's structure and ground state.", "Its volume ends 7% smaller than in the measured structure from which it began. The calculation leaves out thermal and zero-point expansion."]}, "run_times": {"this_property": ["r²SCAN+rVV10 single point with electric field gradients (68 atoms, 72 k-points): 24 s on 16 vCPUs (Intel Xeon).", "r²SCAN+rVV10 single point (68 atoms, 72 k-points): 58 s on 16 vCPUs (Intel Xeon).", "Together these used 22 vCPU-minutes."]}}